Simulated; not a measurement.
{"formula": "NaFe2Br8", "space_group": "P-1", "property": "electric field gradients and quadrupole couplings", "method": {"name": "r²SCAN+U+rVV10 (U = 2.5 eV on Fe)", "program": "dft", "known_error": "In our tests on 74 crystals, none a known magnet or with a U, 83 quadrupole couplings lay typically 10% from the measured ones, but small ones can be far off, and in four salts with nearly degenerate d orbitals Fe's Mössbauer splittings were mostly 1.6 to 3 times too large."}, "notes": ["The gradients are for atoms at rest. Vzz is the tensor's principal value of largest size. A coupling is the size of eQVzz/h, for the isotope's tabulated quadrupole moment Q (Stone, IAEA, INDC(NDS)-0833, 2021). A site's number counts its element's sites in the structure's order.", "The gradients are those of the magnetic state, whose order, uneven filling of the orbitals or slight distortion can give a site a gradient or an asymmetry that the structure's symmetry forbids. Where it makes a site's atoms differ, the largest is given. An NQR line leaves out the hyperfine field of that order, which would split it.", "The remaining notes are on the crystal's structure and ground state.", "In our tests on five chlorides and bromides, the gap in r²SCAN with a U was up to 1.5 eV too narrow.", "r²SCAN+U+rVV10 can choose the wrong magnetic order, or give one to a crystal that really has none."], "structure": {"cell": {"a": 6.597, "b": 6.627, "c": 8.185, "alpha": 91.63, "beta": 96.61, "gamma": 100.98}, "sites": [["Na", "1a", 0, 0, 0], ["Fe", "2i", 0.3473, 0.8247, 0.7269], ["Br", "2i", 0.1654, 0.6629, 0.472], ["Br", "2i", 0.2252, 0.6545, 0.9519], ["Br", "2i", 0.2844, 0.1582, 0.7519], ["Br", "2i", 0.3002, 0.1736, 0.2862]], "relaxed_in": "r²SCAN+U+rVV10 (U = 2.5 eV on Fe)", "starting_structure": "a calculated one from the Alexandria database"}, "values": {"sites": {"Na": {"Vzz_1e21_V_per_m2": 0.23, "asymmetry": 0.29, "isotope": "23Na", "quadrupole_coupling_size_MHz": 0.573, "highest_NQR_line_MHz": 0.291}, "Fe": {"Vzz_1e21_V_per_m2": 2.59, "asymmetry": 0.26}, "Br1": {"Vzz_1e21_V_per_m2": 44.0, "asymmetry": 0.75, "Vzz_axis": "at 60° to its shortest bond (to Fe)", "isotope": "79Br", "quadrupole_coupling_size_MHz": 329, "highest_NQR_line_MHz": 179}, "Br2": {"Vzz_1e21_V_per_m2": 21.5, "asymmetry": 0.1, "Vzz_axis": "towards a neighbouring Fe", "isotope": "79Br", "quadrupole_coupling_size_MHz": 160, "highest_NQR_line_MHz": 80.3}, "Br3": {"Vzz_1e21_V_per_m2": 22.2, "asymmetry": 0.23, "Vzz_axis": "towards a neighbouring Fe", "isotope": "79Br", "quadrupole_coupling_size_MHz": 166, "highest_NQR_line_MHz": 83.7}, "Br4": {"Vzz_1e21_V_per_m2": 22.0, "asymmetry": 0.04, "Vzz_axis": "along a (towards a neighbouring Fe)", "isotope": "79Br", "quadrupole_coupling_size_MHz": 164, "highest_NQR_line_MHz": 82.2}}}, "ground_state": {"method": "r²SCAN+U+rVV10", "program": "dft", "energy_above_hull_meV_per_atom": 88, "magnetic_order": "antiferromagnetic"}, "notes_on_the_results": {"notes": ["By Löwdin's projections, Br1's p orbital along the axis of Vzz holds 1.48 electrons, and the two across it 1.87 each on average; Br3's p orbital along the axis of Vzz holds 1.70 electrons, and the two across it 1.89 each on average; Br4's p orbital along the axis of Vzz holds 1.71 electrons, and the two across it 1.90 each on average. These counts move charge from anions to cations, so they compare only between sites with like neighbours, and to about 0.03 electron. In our tests such counts followed large changes of a gradient, but not always those of about 10%.", "The remaining notes are on the crystal's structure and ground state.", "The crystal's relaxation began in space group C2/m with 11 atoms in the primitive cell, and didn't keep that symmetry."]}, "run_times": {"this_property": ["r²SCAN+U+rVV10 single point with electric field gradients (22 atoms, 72 k-points, spin-polarised): 2.5 min on 16 vCPUs (Intel Xeon).", "r²SCAN+U+rVV10 single point (22 atoms, 72 k-points, spin-polarised): 4.7 min on 16 vCPUs (Intel Xeon).", "Together these used 1.9 vCPU-hours."]}}